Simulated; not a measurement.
{"formula": "Y2Ag3SbSe6", "space_group": "C2/m", "property": "effective masses", "method": {"name": "r²SCAN without spin–orbit coupling or phonons, as the bare bands' conductivity masses, averaged over each edge's carriers at 300 K", "program": "The DFT code and BoltzTraP2 26.3.1", "known_error": "In our tests against HSE06 with spin–orbit coupling, r²SCAN's mean masses were 8% off for the electrons of 12 semiconductors and 13% off for the holes of nine, which were mostly too light."}, "notes": ["A carrier's mass is the harmonic mean over directions.", "The distance to the next band is the least at one k-point, among the states within 0.1 eV of the edge.", "Spin–orbit coupling on its heavy atoms can change the masses markedly.", "Coordinates of k are in the reciprocal axes of the conventional cell.", "The remaining notes are on the crystal's structure and ground state.", "r²SCAN puts Cu's and Ag's filled d levels too high, so such a compound's gap is typically 0.6 to 1.1 eV too narrow, and can close."], "values": {"electron_mass_mₑ": 0.43, "electron_masses_by_direction_mₑ": {"along b": 0.18, "at 5° from c": 0.72, "at 5° from the normal to the bc plane": 5.5}, "electron_density_of_states_mass_mₑ": 1.1, "effective_density_of_conduction_states_at_300_K_per_cm3": 2.7e+19, "conduction_bottom_at": "zone-boundary point k = (0, 0, 0.5)", "distance_to_the_next_conduction_band_eV": 0.72, "hole_mass_mₑ": 0.32, "hole_masses_by_direction_mₑ": {"along b": 0.2, "at 5° from c": 0.25, "at 5° from the normal to the bc plane": 3.8}, "hole_density_of_states_mass_mₑ": 0.84, "effective_density_of_valence_states_at_300_K_per_cm3": 1.9e+19, "valence_top_at": "near k = (0.88, 0.2, −0.49)", "distance_to_the_next_valence_band_eV": 0.68}, "structure": {"cell": {"a": 17.581, "b": 4.138, "c": 8.072, "beta": 100.73}, "sites": [["Ag", "2a", 0, 0, 0], ["Ag", "4i", 0.3306, 0, 0.6769], ["Y", "4i", 0.333, 0, 0.1722], ["Sb", "2c", 0, 0, 0.5], ["Se", "4i", 0.1659, 0, 0.5803], ["Se", "4i", 0.1667, 0, 0.0757], ["Se", "4i", 0.5, 0, 0.2495]], "relaxed_in": "r²SCAN", "starting_structure": "a calculated one from the Alexandria database"}, "ground_state": {"method": "r²SCAN", "program": "dft", "energy_above_hull_meV_per_atom": 39, "magnetic_order": "none"}, "run_times": {"this_property": ["r²SCAN single point with band energies, 5 runs (12 atoms, 96 k-points): from 13 s (bands at 58 k-points) to 37 s (bands at 320 k-points) on 16 vCPUs (AMD EPYC), summing to 2.4 min.", "r²SCAN single point with band energies (12 atoms, 96 k-points, bands at 1 k-point): 16 s on 4 vCPUs (AMD EPYC).", "BoltzTraP2, band interpolation and Boltzmann transport (12 atoms, 2 bands, 561 irreducible k-points): 5 s on 4 vCPUs (AMD EPYC).", "Together these used 39 vCPU-minutes."]}}